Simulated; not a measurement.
{"formula": "RbMnNpS4", "space_group": "P2_1/m", "property": "Bader charges", "method": {"name": "r²SCAN+rVV10, with Bader's analysis of the density", "program": "our DFT code", "known_error": "In our tests on over 100 crystals, our DFT code's and VASP's mean charges of an element differed by 0.01 e in the median, and by about 0.3 e at most, in perchlorates, where our DFT code's match a calculation with all the electrons."}, "notes": ["Sites are numbered by element in the order of the structure's list, and are given only where an element's atoms differ by 0.05 e or more.", "A Bader charge is not an oxidation state: in a salt it's usually smaller, and in an alloy it also counts how the atoms share the space.", "Our own script averages the atoms' charges, and gives any maximum of the density on a bond between two like atoms of a non-metal or metalloid to those atoms.", "Electrons between the atoms, as in an electride, count as an atom's unless the density has a maximum there.", "The values leave out spin–orbit coupling.", "The remaining notes are on the crystal's structure and ground state.", "A partly filled 5f shell has several states in r²SCAN, and a calculation can end in one that is up to 0.1 eV per atom above the lowest, with another gap and another ranking of the magnetic orders.", "The ground state's moments on neptunium are the spins alone, without the orbital moments that spin–orbit coupling brings. The real moments on neptunium, and their order, may be quite different, or they may vanish.", "r²SCAN puts the filled 5f levels of neptunium too high and the empty ones too low, which can close a gap, and then makes its magnetic order unreliable.", "r²SCAN+rVV10 can give a metal moments that are too large, or that the real one lacks, and can choose the wrong order."], "caution": "The crystal's structure or ground state is in some doubt; see the notes after the results.", "values": {"mean_charges_e": {"Rb": 0.83, "Mn": 1.17, "Np": 1.97, "S": -0.99}, "charges_of_unlike_sites_e": {"S1": -1.06, "S2": -1.02, "S3": -0.95}, "mean_basin_volumes_Å3": {"Rb": 27.5, "Mn": 11.1, "Np": 19.4, "S": 28.7}}, "structure": {"cell": {"a": 6.425, "b": 6.272, "c": 9.091, "beta": 109.48}, "sites": [["Rb", "2e", 0.2396, 0.25, 0.4426], ["Mn", "2e", 0.7213, 0.25, 0.8259], ["Np", "2e", 0.2645, 0.25, 0.9495], ["S", "2e", 0.9273, 0.25, 0.6724], ["S", "2e", 0.9297, 0.25, 0.0759], ["S", "4f", 0.4757, 0.5094, 0.793]], "relaxed_in": "r²SCAN+rVV10", "starting_structure": "a calculated one from the Alexandria database"}, "ground_state": {"method": "r²SCAN+rVV10", "program": "our DFT code", "energy_above_hull_meV_per_atom": 84, "magnetic_order": "ferromagnetic", "kind_of_order_is_decided_in_this_method": false}, "notes_on_the_results": {"notes": ["The remaining notes are on the crystal's structure and ground state.", "The magnetic order is undecided, since the lowest states are too close to rank with confidence.", "The ground state's bands, in r²SCAN+rVV10, touch or overlap only slightly, and that functional can close a real gap."]}, "run_times": {"this_property": ["Our DFT code, r²SCAN+rVV10 single point with Bader charges (14 atoms, 280 k-points, spin-polarised): 3.0 min on 16 vCPUs (Intel Xeon)."]}}